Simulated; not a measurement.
{"formula": "Zr3PdPt2In2Al", "space_group": "Amm2", "property": "Bader charges", "method": {"name": "r²SCAN, with Bader's analysis of the density", "program": "our DFT code", "known_error": "In our tests on over 100 crystals, our DFT code's and VASP's mean charges of an element differed by 0.01 e in the median, and by about 0.3 e at most, in perchlorates, where our DFT code's match a calculation with all the electrons."}, "notes": ["A Bader charge is not an oxidation state: in a salt it's usually smaller, and in an alloy it also counts how the atoms share the space.", "Our own script averages the atoms' charges, and gives any maximum of the density on a bond between two like atoms of a non-metal or metalloid to those atoms.", "Electrons between the atoms, as in an electride, count as an atom's unless the density has a maximum there.", "The values leave out spin–orbit coupling."], "structure": {"cell": {"a": 3.636, "b": 12.841, "c": 7.293}, "sites": [["Zr", "2a", 0, 0, 0], ["Zr", "4d", 0, 0.1982, 0.3807], ["Pd", "2a", 0, 0, 0.5659], ["Pt", "4e", 0.5, 0.1611, 0.0997], ["In", "4e", 0.5, 0.1307, 0.7192], ["Al", "2b", 0.5, 0, 0.3267]], "relaxed_in": "r²SCAN", "starting_structure": "a calculated one from the Open Quantum Materials Database"}, "values": {"mean_charges_e": {"Zr": 1.7, "Pd": -1.92, "Pt": -2.35, "In": -0.02, "Al": 1.57}, "mean_basin_volumes_Å3": {"Zr": 14.4, "Pd": 23.8, "Pt": 27.4, "In": 20.0, "Al": 8.5}}, "ground_state": {"method": "r²SCAN", "program": "our DFT code", "energy_above_hull_meV_per_atom": 0, "magnetic_order": "none"}, "run_times": {"this_property": ["Our DFT code, r²SCAN single point with Bader charges (9 atoms, 540 k-points): 47 s on 4 vCPUs (AMD EPYC)."]}}